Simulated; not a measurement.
{"material": "ZrS₂ on ZrSeS", "family": "stacked monolayers of transition-metal dichalcogenides", "design": {"first": "ZrSeS", "second": "ZrS2"}, "what": "The band offsets of one monolayer on another. The barrier for an electron is the second sheet's conduction edge less the first's, and for a hole the first's valence edge less the second's. Where a sheet's two faces are of different elements, the one named last faces the other sheet. A polar sheet's free structure may be given either way up. No sheet's stability was tested. Structures are Cartesian, in Å.", "method": "Each free sheet is relaxed in r²SCAN+rVV10 within its structure type, after a rough relaxation in PBEsol. Its band edges against the vacuum are HSE06's, with r²SCAN's shift by spin–orbit coupling. A slightly strained common cell, relaxed in r²SCAN+rVV10, adds the dipole that joining makes. It stands for a twisted or incommensurate stack, on which the spacing and binding depend. The sheets' mixing of states and screening of each other are left out, as are excitons, and an alloy is one ordered cell. All is in VASP, without spin polarisation.", "check_against_measurements": {"summary": "Five measured barriers for electrons, all between dichalcogenides of Mo, W or Pt, were missed by 0.07 eV on average, and the difference between two that share a sheet by 0.13 eV, against 0.29 for predicting no change. Three are differences of excitons' energies that neglect their binding, so are probably too small (Baranowski 2017, Catanzaro 2023, Zhao 2024), one is converted from a valence offset (Li 2021, with Goryca 2019's gaps), and the only one from tunnelling spectra was missed by 0.26 eV (Zhang 2025). No polar sheet, no sheet of Zr, Hf or Pd, and no gap or binding energy was checked.", "properties": {"barrier for electrons": {"bar": "missed, with only five measured junctions and four independent changes, where it asks for six of each (their error in a change was 0.13 eV, against 0.29 for predicting none)", "least_change_taken_as_resolved": "0.3 eV"}}, "failed": {"barrier for holes": "an error in a change of 1.12 eV, against a bar of 0.35 and 1.07 for predicting no change, mostly through three doubtful measurements among nine"}}, "caution": "Some of these results are doubtful; see the notes after them.", "first": {"name": "ZrSeS", "formula": "ZrSeS", "structure_type": "octahedra, like CdI₂", "edges_against_the_facing_vacuum_eV": {"r2SCAN": {"valence": -6.17, "conduction": -5.092}, "HSE06": {"valence": -6.421, "conduction": -4.932}, "HSE06_with_spin_orbit_shift": {"valence": -6.305, "conduction": -4.929}}, "edges_in_this_cell's_zone": ["Γ", "M"], "gap_eV": 1.376, "least_direct_gap_eV": 1.981, "vacuum_rise_from_far_to_facing_side_eV": -0.084, "before_relaxing": {"symbols": ["S", "Zr", "Se"], "cell": [[3.6751, 0.0, 0.0], [-1.83755, 3.18273, 0.0], [0.0, 0.0, 17.151943]], "positions": [[-0.0, 2.12182, 7.0], [0.0, 0.0, 8.450097], [1.83755, 1.06091, 10.151943]]}, "relaxed": {"symbols": ["S", "Zr", "Se"], "cell": [[3.73564, 0.0, 0.0], [-1.86782, 3.235159, 0.0], [0.0, 0.0, 17.006284]], "positions": [[-0.0, 2.156773, 7.0], [-0.0, 0.0, 8.38677], [1.86782, 1.078386, 10.006284]]}}, "second": {"name": "ZrS2", "formula": "ZrS2", "structure_type": "octahedra, like CdI₂", "edges_against_the_facing_vacuum_eV": {"r2SCAN": {"valence": -6.782, "conduction": -5.244}, "HSE06": {"valence": -7.099, "conduction": -5.074}, "HSE06_with_spin_orbit_shift": {"valence": -7.056, "conduction": -5.076}}, "edges_in_this_cell's_zone": ["Γ", "M"], "gap_eV": 1.981, "least_direct_gap_eV": 2.562, "vacuum_rise_from_far_to_facing_side_eV": -0.0, "before_relaxing": {"symbols": ["S", "Zr", "S"], "cell": [[3.6751, 0.0, 0.0], [-1.83755, 3.18273, 0.0], [0.0, 0.0, 16.900193]], "positions": [[-0.0, 2.12182, 7.0], [0.0, 0.0, 8.450097], [1.83755, 1.06091, 9.900193]]}, "relaxed": {"symbols": ["S", "Zr", "S"], "cell": [[3.678316, 0.0, 0.0], [-1.839158, 3.185515, 0.0], [0.0, 0.0, 16.88292]], "positions": [[-0.0, 2.123677, 7.0], [-0.0, 0.0, 8.44146], [1.839158, 1.061838, 9.88292]]}}, "alignment": "type II, with electrons in ZrS₂ and holes in ZrSeS, 1.24 eV apart", "barriers_from_first_into_second_eV": {"electron": -0.138, "hole": 0.742}, "stack": {"principal_strains": [[-0.0076, -0.0076], [0.0078, 0.0078]], "spacing_A": 3.305, "rigid_binding_meV_per_A2": 13.47, "rise_of_second_sheet_by_the_dipole_eV": 0.009, "before_relaxing": {"symbols": ["S", "Zr", "Se", "S", "Zr", "Se", "S", "Zr", "Se", "S", "Zr", "Se", "S", "Zr", "Se", "S", "Zr", "Se", "S", "Zr", "Se", "S", "Zr", "S", "S", "Zr", "S", "S", "Zr", "S", "S", "Zr", "S", "S", "Zr", "S", "S", "Zr", "S", "S", "Zr", "S"], "cell": [[9.808035, 0.0, 0.0], [-4.904017, 8.494007, 0.0], [0.0, 0.0, 23.291204]], "positions": [[4.203443, 0.808953, 10.006284], [6.305165, 1.21343, 8.619514], [4.904018, 2.831336, 7.0], [3.502869, 4.449242, 10.006284], [5.604591, 4.853719, 8.619514], [4.203444, 6.471625, 7.0], [0.700574, 2.022383, 10.006284], [2.802296, 2.426859, 8.619514], [1.401148, 4.044765, 7.0], [2.802295, 8.089531, 10.006284], [0.0, 0.0, 8.619514], [8.406887, 1.617906, 7.0], [-0.0, 5.662672, 10.006284], [2.101722, 6.067148, 8.619514], [0.700574, 7.685054, 7.0], [7.005739, 3.235812, 10.006284], [-0.700574, 3.640289, 8.619514], [-2.101721, 5.258195, 7.0], [-3.50287, 6.876101, 10.006284], [-1.401148, 7.280578, 8.619514], [2.101722, 0.404477, 7.0], [2.411722, 5.428195, 16.291204], [1.711148, 7.450578, 14.849744], [0.31, 5.832672, 13.408284], [5.214018, 3.001335, 16.291204], [4.513444, 5.023719, 14.849744], [3.112296, 3.405813, 13.408284], [8.016313, 0.574476, 16.291204], [7.315739, 2.596859, 14.849744], [5.914591, 0.978953, 13.408284], [-1.091148, 4.214765, 16.291204], [-1.791722, 6.237148, 14.849744], [6.615165, 4.619242, 13.408284], [1.711148, 1.787906, 16.291204], [1.010574, 3.810289, 14.849744], [-0.390574, 2.192383, 13.408284], [-0.390574, 7.855054, 16.291204], [3.81287, 1.38343, 14.849744], [-2.492296, 8.259531, 13.408284], [5.914591, 6.641624, 16.291204], [0.31, 0.17, 14.849744], [3.812869, 7.046102, 13.408284]]}, "relaxed": {"symbols": ["S", "Zr", "Se", "S", "Zr", "Se", "S", "Zr", "Se", "S", "Zr", "Se", "S", "Zr", "Se", "S", "Zr", "Se", "S", "Zr", "Se", "S", "Zr", "S", "S", "Zr", "S", "S", "Zr", "S", "S", "Zr", "S", "S", "Zr", "S", "S", "Zr", "S", "S", "Zr", "S"], "cell": [[9.808035, 0.0, 0.0], [-4.904017, 8.494007, 0.0], [0.0, 0.0, 23.193961]], "positions": [[4.202292, 0.808903, 10.033926], [6.304899, 1.212822, 8.630664], [4.903971, 2.831157, 7.000528], [3.503944, 4.45281, 10.029368], [5.605205, 4.854107, 8.630765], [4.203568, 6.472469, 7.0], [0.703798, 2.021069, 10.029838], [2.801998, 2.426853, 8.630478], [1.4011, 4.044626, 7.000155], [2.801634, 8.090472, 10.033227], [0.00013, -0.000358, 8.633483], [8.407348, 1.617543, 7.000218], [-0.002021, 5.66144, 10.020424], [2.10266, 6.066687, 8.630376], [0.700574, 7.68512, 7.000164], [7.006433, 3.233893, 10.032374], [-0.701816, 3.639896, 8.630351], [-2.102296, 5.258261, 7.000036], [-3.504028, 6.875625, 10.035676], [-1.401353, 7.281634, 8.63074], [2.10143, 0.403767, 7.000016], [2.41265, 5.428442, 16.192818], [1.711511, 7.45077, 14.764387], [0.312661, 5.833873, 13.345915], [5.213345, 3.001436, 16.193342], [4.514357, 5.024399, 14.764179], [3.109708, 3.40306, 13.337155], [8.015907, 0.574043, 16.193961], [7.315628, 2.596645, 14.76543], [5.916993, 0.978351, 13.331924], [-1.092496, 4.215297, 16.192996], [-1.792081, 6.237817, 14.764266], [6.615679, 4.622307, 13.333777], [1.711058, 1.78732, 16.193425], [1.01021, 3.810537, 14.764906], [-0.394168, 2.192669, 13.336919], [-0.390381, 7.855816, 16.193194], [3.812549, 1.382633, 14.76479], [-2.492721, 8.260702, 13.331497], [5.916035, 6.641063, 16.193104], [0.309459, 0.169676, 14.763509], [3.814973, 7.0445, 13.332284]]}}, "notes_on_the_results": {"warnings": ["One barrier is too near zero for this method to settle the type of alignment."]}, "run_times": ["r²SCAN+rVV10 relaxation of a free sheet in VASP, on 9×9 k-points, 2 runs (3 atoms): 298 to 398 s each on 16 vCPUs (AMD EPYC, Intel Xeon).", "r²SCAN and HSE06 bands of a free sheet in VASP, on 12×12 k-points, 2 runs (3 atoms): 104 to 125 s each on 16 vCPUs (Intel Xeon).", "r²SCAN bands of a free sheet with spin–orbit coupling in VASP, on 24×24 k-points, 2 runs (3 atoms): 201 to 272 s each on 16 vCPUs (AMD EPYC).", "r²SCAN+rVV10 search for the stack's spacing in VASP, on 3×3 k-points (42 atoms): 1,393 s on 16 vCPUs (Intel Xeon).", "r²SCAN+rVV10 relaxation of the stack in VASP, on 3×3 k-points (42 atoms): 1,312 s on 16 vCPUs (Intel Xeon).", "r²SCAN+rVV10 energy and dipole of the stack in VASP, on 3×3 k-points (42 atoms): 939 s on 16 vCPUs (AMD EPYC).", "r²SCAN+rVV10 energy and dipole of the stack's lower sheet in VASP, on 3×3 k-points (21 atoms): 474 s on 16 vCPUs (AMD EPYC).", "r²SCAN+rVV10 energy and dipole of the stack's upper sheet in VASP, on 3×3 k-points (21 atoms): 414 s on 16 vCPUs (Intel Xeon)."]}